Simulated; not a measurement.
{"formula": "K4MnAs2S8", "space_group": "P2/c", "property": "effective masses", "method": {"name": "r²SCAN+rVV10 without spin–orbit coupling or phonons, as the bare bands' conductivity masses, averaged over each edge's carriers at 300 K", "program": "The DFT code and BoltzTraP2 26.3.1"}, "notes": ["A carrier's mass is the harmonic mean over directions.", "The distance to the next band is the least at one k-point, among the states within 0.1 eV of the edge.", "The moments are held in their order, which a real crystal may have lost at 300 K. Another order, even of nearly the same energy, can halve or double a heavy mass.", "Values are capped at 50 mₑ. A heavier mass is only rough, and the interpolation's noise can make it far too light.", "The remaining notes are on the crystal's structure and ground state.", "Without a U, the gap in r²SCAN+rVV10 of a compound with moments on an open d shell can be several times too narrow.", "r²SCAN+rVV10 can choose the wrong magnetic order, or give one to a crystal that really has none."], "caution": "Some of these results are doubtful; see the notes after them.", "structure": {"cell": {"a": 9.111, "b": 8.532, "c": 21.492, "beta": 110.01}, "sites": [["K", "2e", 0, 0.0914, 0.25], ["K", "2e", 0, 0.6207, 0.25], ["K", "4g", 0.2689, 0.3826, 0.985], ["K", "4g", 0.2954, 0.396, 0.1639], ["K", "4g", 0.4727, 0.1143, 0.8664], ["Mn", "4g", 0.1265, 0.1296, 0.4582], ["As", "4g", 0.1187, 0.1641, 0.6145], ["As", "4g", 0.3261, 0.3114, 0.3757], ["S", "4g", 0.0808, 0.3504, 0.3672], ["S", "4g", 0.1001, 0.3384, 0.5387], ["S", "4g", 0.1121, 0.1106, 0.882], ["S", "4g", 0.1786, 0.0503, 0.0709], ["S", "4g", 0.2805, 0.2342, 0.7082], ["S", "4g", 0.3512, 0.1965, 0.2912], ["S", "4g", 0.4104, 0.1588, 0.4626], ["S", "4g", 0.4534, 0.4723, 0.8924]], "relaxed_in": "r²SCAN+rVV10", "starting_structure": "a measured one from the Crystallography Open Database"}, "values": {"electron_mass_mₑ": 13, "electron_masses_by_direction_mₑ": {"at 29° from [101]": 7.0, "along b": 15, "at 17° from [10−1]": 36}, "electron_density_of_states_mass_mₑ": 8.2, "effective_density_of_conduction_states_at_300_K_per_cm3": 5.9e+20, "distance_to_the_next_conduction_band_of_its_spin_eV": 0.0, "hole_mass_mₑ": "over 50", "hole_masses_by_direction_mₑ": {"at 24° from the normal to the bc plane": 23, "at 5° from [10−1]": "over 50", "along b": "over 50"}, "hole_density_of_states_mass_mₑ": 13, "effective_density_of_valence_states_at_300_K_per_cm3": 1.2e+21, "distance_to_the_next_valence_band_of_its_spin_eV": 0.0}, "ground_state": {"method": "r²SCAN+rVV10", "program": "dft", "energy_above_hull_meV_per_atom": 13, "magnetic_order": "antiferromagnetic"}, "notes_on_the_results": {"notes": ["Holes: 23.4 mₑ at 24° from the normal to the bc plane, 180 at 5° from [10−1] and 410 along b, with a harmonic mean of 59. Their density-of-states mass, with all bands and valleys, is 13.1 mₑ. At the edge's own wavevector, the next band of its spin lies 0.01 eV lower. Among the states within 0.1 eV of the edge, that vertical distance falls to zero.", "The magnetic cell is twice as large as the crystal's primitive cell. That folds the bands, so the next band can be the same one, brought from another wavevector.", "The interpolation failed our checks on a uniform k-mesh of 24 points, so these masses are from one of 48, with any finer points near the band edges.", "A check of the slopes at some points suggests that the interpolation makes the electrons about 10% too heavy."], "on_the_method": {"known_error": "We have no test on magnets or on bands as narrow as its electrons' and holes', whose masses depend strongly on the functional, and whose real carriers often hop as small polarons."}}, "run_times": {"this_property": ["r²SCAN+rVV10 single point with band energies, 24 runs (120 atoms, 12 k-points, spin-polarised): from 2.1 min (bands at 9 k-points) to 40 min (bands at 108 k-points) on 16 vCPUs, summing to 10 h.", "BoltzTraP2, band interpolation and Boltzmann transport, 2 runs (120 atoms, 44 bands): 3 s (24 irreducible k-points) and 15 s (806 irreducible k-points) on 4 vCPUs.", "Together these used 167 vCPU-hours."]}}